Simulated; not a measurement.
{"formula": "La8IrGa2", "space_group": "C2/m", "property": "orbital make-up of the electronic states", "method": {"name": "r²SCAN, with Löwdin's projections of the states", "program": "our DFT code", "known_error": "In our tests on 61 crystals, our DFT code and VASP agreed within 0.05 eV on a centre and 1 point on a share nine times in ten, but another choice of orbitals often changes a share by 10 to 60% of itself, and typically moves a centre by 0.1 eV, or by 0.3 for an early metal's d and 0.7 for a metal's p."}, "notes": ["Our DFT code projects the states on free atoms' orbitals, made orthogonal by Löwdin's method, and our own script averages over energy, so counts and shares are approximate.", "A shell's centre is the mean energy of the middle 80% of its filled states, over all its element's atoms, and its marks are the means around their 10% and 90% points. Its count includes its share of the bonds, so a formally empty shell has one too.", "Energies are from the Fermi level, and states are counted down to −12 eV, or −17 for La 5d, Ga 4s and Ga 4p. A shell may have gaps between its marks, so its centre is a mean and needn't be a level. Weight in a distant band can pull a mark far out, and the centre too.", "Densities of states are of both spins, and are converged to about 5%, except beside narrow peaks and in dips. Those at the Fermi level are averaged over about 0.1 eV, so beside a steep edge they take in its tail.", "The rest of the states lies in shells that aren't named, such as most elements' outer s, or in no orbital, as between the atoms. Most metals' empty p shells aren't projected on, so their neighbours' counts and shares take in part of that weight.", "The d shell of La is wide enough to take in part of the neighbours' states, so its weight in the filled states and at the Fermi level can be too high.", "The f shell of La is empty in the free atom, so its count is mixed in from other states, and its weight in the filled states and at the Fermi level depends much on the projection.", "These states are calculated without spin–orbit coupling, which would split Ir 5d."], "structure": {"cell": {"a": 19.383, "b": 5.178, "c": 6.898, "beta": 105.43}, "sites": [["La", "4i", 0.0899, 0, 0.4325], ["La", "4i", 0.1557, 0, 0.9597], ["La", "4i", 0.2854, 0, 0.7126], ["La", "4i", 0.4804, 0, 0.2042], ["Ir", "2a", 0, 0, 0], ["Ga", "4i", 0.3193, 0, 0.2828]], "relaxed_in": "r²SCAN", "starting_structure": "a calculated one from the Alexandria database"}, "values": {"filled_shells": {"La 5d": {"electrons_per_atom": 2.2, "centre_eV": -1.41, "lower_mark_eV": -4.0, "upper_mark_eV": -0.3}, "La 4f": {"electrons_per_atom": 0.1, "centre_eV": -1.16, "lower_mark_eV": -3.2, "upper_mark_eV": -0.2}, "Ir 5d": {"electrons_per_atom": 7.9, "centre_eV": -2.76, "lower_mark_eV": -3.1, "upper_mark_eV": -1.8}, "Ga 4s": {"electrons_per_atom": 1.2, "centre_eV": -5.87, "lower_mark_eV": -6.1, "upper_mark_eV": -5.4}, "Ga 4p": {"electrons_per_atom": 2.1, "centre_eV": -1.38, "lower_mark_eV": -2.2, "upper_mark_eV": -0.5}}, "states_at_the_fermi_level_per_eV_per_atom": 0.83, "mean_states_per_eV_per_atom_in_ranges_from_the_fermi_level": {"−1.5 to 0 eV": 0.98, "−0.3 to 0 eV": 0.89, "0 to 0.3 eV": 0.89, "0 to 1.5 eV": 1.41}, "shares_at_the_fermi_level_percent": {"La 5d": 72, "La 4f": 9, "Ga 4p": 4, "Ir 5d": 4, "the rest": 10}, "states_at_the_fermi_level_per_eV_per_atom_of_its_element": {"La 5d": 0.82, "La 4f": 0.1, "Ir 5d": 0.37, "Ga 4s": 0.02, "Ga 4p": 0.2}}, "ground_state": {"method": "r²SCAN", "program": "our DFT code", "energy_above_hull_meV_per_atom": 38, "magnetic_order": "none"}, "notes_on_the_results": {"notes": ["Within 1.5 eV of the Fermi level the density of states, per eV and atom and averaged over about 0.1 eV, is highest (2.18) at the upper end of that range. Within 1.5 eV of the Fermi level it is lowest (0.74) at −1.45 eV."]}, "run_times": {"this_property": ["Our DFT code, r²SCAN single point with density of states (11 atoms, 294 k-points, 1,690-point k-mesh for the density of states): 86 s on 16 vCPUs (AMD EPYC)."]}}